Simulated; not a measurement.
{"formula": "RhSbSe4", "space_group": "C2/m", "property": "dielectric response", "method": {"name": "r²SCAN perturbation theory for the field, and r²SCAN+rVV10 finite displacements for the vibrations, at 0 K", "program": "dft", "known_error": "In our tests against measurements, in r²SCAN, electronic permittivities over 5, in transition metals' compounds, were typically 16% too high (12 crystals), and static ones under 20 in those compounds were 13% off (10, mostly measured at room temperature)."}, "notes": ["In our tests on crystals that have gaps under 1.5 eV and no Pb or Bi, the electronic permittivity was up to 40% off.", "The indices and the reflectance, at normal incidence, hold well below the gap and above the vibrations, and the polarisability is by Clausius and Mossotti's relation. A single permittivity is a mean over directions, and the single index and the reflectance follow from the mean electronic permittivity. The principal indices are listed lowest first, and the birefringence is their spread.", "Tensors have x along a and y in the plane of a and b, and a Born tensor is that of the atom at its site's listed position, with a row for each direction of the field. An element's sites are numbered in the structure's order.", "The listed frequencies are harmonic, at Γ and transverse, with each degenerate set given once. Stability away from Γ wasn't calculated.", "The values leave out spin–orbit coupling."], "caution": "Some of these results are doubtful; see the notes after them.", "values": {"static_permittivity": 17.9, "electronic_permittivity": 13.5, "ionic_permittivity": 4.33, "refractive_index": 3.68, "principal_refractive_indices": [3.185, 3.857, 3.945], "birefringence": 0.76, "reflectance_below_the_gap": 0.328, "electronic_polarisability_Å3_per_formula_unit": 27.3, "static_permittivity_tensor": [[11.3, 0, -2.3], [0, 23.9, 0], [-2.3, 0, 18.3]], "electronic_permittivity_tensor": [[10.6, 0, -1.4], [0, 15.6, 0], [-1.4, 0, 14.4]], "born_charges_e": [{"site": "Rh", "mean": -0.38, "tensor": [[-0.36, 0, 0.18], [0, 1.14, 0], [0.31, 0, -1.91]]}, {"site": "Sb", "mean": 4.11, "tensor": [[1.8, 0, -1.23], [0, 5.62, 0], [-1.65, 0, 4.9]]}, {"site": "Se1", "mean": -1.24, "tensor": [[-0.42, 0, 0.25], [0, -1.78, 0], [0.2, 0, -1.51]]}, {"site": "Se2", "mean": -0.63, "tensor": [[-0.3, 0, 0.28], [0, -1.59, 0], [0.47, 0, 0.01]]}], "infrared_active_frequencies_cm-1": [93, 95, 136, 160, 212, 219, 224, 235, 261], "permittivity_that_each_adds": [1.62, 0.12, 0.98, 0.99, 0.02, 0.01, 0.18, 0.38, 0.01], "other_optical_frequencies_cm-1": [148, 162, 165, 179, 188, 205], "highest_polar_longitudinal_frequency_cm-1": 262}, "structure": {"cell": {"a": 11.935, "b": 3.738, "c": 6.463, "beta": 100.68}, "sites": [["Rh", "2a", 0, 0, 0], ["Sb", "2d", 0, 0.5, 0.5], ["Se", "4i", 0.1279, 0, 0.3518], ["Se", "4i", 0.3839, 0, 0.1098]], "relaxed_in": "r²SCAN+rVV10", "starting_structure": "a calculated one from the Alexandria database"}, "ground_state": {"method": "r²SCAN+rVV10", "program": "dft", "energy_above_hull_meV_per_atom": 0, "magnetic_order": "none"}, "notes_on_the_results": {"notes": ["Light that passes straight through the layers has indices of 3.842 and 3.945, which differ by 0.103. The least direct gap is only 0.73 eV in r²SCAN+rVV10, whose gaps are usually too narrow, so the electronic permittivity and the figures that grow with it may be too large. In our tests r²SCAN's ε∞ was 7% above measurement in GaAs, but 29% in Cu₂O, whose band edge has d states.", "For a field straight across the layers the static permittivity is 10.7. Of the 4.33 that the ions add to the mean permittivity, 1.62 comes from the vibration at 93 cm⁻¹ (kinetic energy 46% Se, 41% Sb and 12% Rh), 0.99 from that at 160 cm⁻¹ (64% Se and 36% Sb) and 0.98 from that at 136 cm⁻¹ (68% Se and 31% Sb). The polar vibrations' mean frequency, weighted by what each adds and taken over inverse squares, is 119 cm⁻¹.", "The lowest optical vibration's kinetic energy is 46% Se, 41% Sb and 12% Rh, and the highest one's 51% Rh, 37% Se and 11% Sb.", "The structure's symmetry forbids piezoelectricity.", "The remaining notes are on the crystal's structure and ground state.", "In r²SCAN+rVV10, a gap as narrow as this crystal's is often half the real one, or less."]}, "run_times": {"this_property": ["r²SCAN+rVV10 finite-difference Γ-point phonons with their ground state (6 atoms, 288 k-points): 88 s on 16 vCPUs (Intel Xeon).", "r²SCAN DFPT permittivity and Born charges with their ground state (6 atoms, 288 k-points, further k-points of its own for the field's response): 47 s on 16 vCPUs (AMD EPYC).", "Together these used 36 vCPU-minutes."]}}